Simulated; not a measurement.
{"formula": "Rb4Cd3Cl10", "space_group": "I4/mmm", "property": "relaxed structure and formation energy", "method": {"name": "r²SCAN+rVV10", "program": "dft"}, "notes": ["A learned potential took the relaxation's first steps, and DFT finished it. No distortion of lower symmetry was looked for, except any that an order of spins or orbitals brings, so the crystal may be unstable against one.", "The hull is built from a list of measured and predicted phases of these elements, in the same method. Most of those were relaxed by a learned potential and then loosely by DFT, which in a few left the potential's cell as it was.", "A label such as Rb1 counts that element's sites, in the structure's order.", "The formation energy is relative to bcc Rb, hcp Cd and Cl₂ molecules.", "Our list of phases has no other structure of this formula, so none was compared.", "The gap of a halide in r²SCAN+rVV10 is typically 25 to 35% too narrow, by our tests."], "structure": {"cell": {"a": 5.178, "c": 36.59}, "sites": [["Rb", "4e", 0, 0, 0.3006], ["Rb", "4e", 0, 0, 0.4316], ["Cd", "2a", 0, 0, 0], ["Cd", "4e", 0, 0, 0.1428], ["Cl", "4c", 0, 0.5, 0], ["Cl", "4e", 0, 0, 0.0707], ["Cl", "4e", 0, 0, 0.2127], ["Cl", "8g", 0, 0.5, 0.1384]], "relaxed_in": "r²SCAN+rVV10", "before_relaxation": {"source": "a calculated one from the Alexandria database", "space_group": "I4/mmm", "cell": {"a": 5.293, "c": 37.212}, "sites": [["Rb", "4e", 0, 0, 0.3003], ["Rb", "4e", 0, 0, 0.4317], ["Cd", "2a", 0, 0, 0], ["Cd", "4e", 0, 0, 0.1427], ["Cl", "4c", 0, 0.5, 0], ["Cl", "4e", 0, 0, 0.0705], ["Cl", "4e", 0, 0, 0.2119], ["Cl", "8g", 0, 0.5, 0.1389]]}}, "values": {"formation_energy_eV_per_atom": -1.869, "energy_above_hull_meV_per_atom": 17, "cohesive_energy_eV_per_atom": 3.07, "band_gap_eV": 2.89, "gap_is_direct": false, "least_direct_gap_eV": 3.55, "density_g_per_cm3": 3.5, "volume_Å3_per_atom": 28.85, "magnetic_order": "none", "dimensions_of_bonding": 3, "is_polar": false, "nearest_neighbours_Å": {"Cd–Cl": 2.55, "Rb–Cl": 3.22}, "neighbours": {"Rb1": "9 Cl (1 at 3.22, 4 at 3.42 and 4 at 3.69 Å)", "Rb2": "12 Cl (4 at 3.60, 4 at 3.64 and 4 at 3.66 Å) [RbCl₁₂ cuboctahedron]", "Cd1 and Cd2": "6 Cl at 2.55 to 2.64 Å [CdCl₆ octahedron, angles 86 to 94°]", "Cl1, Cl2 and Cl4": "2 Cd at 2.59 to 2.64 Å (173 to 180° apart) and 4 Rb at 3.42 to 3.66 Å", "Cl3": "1 Cd at 2.55 Å and 5 Rb (1 at 3.22 and 4 at 3.69 Å)"}, "lowest_mixture_of_other_formulas": [{"formula": "RbCdCl3", "space_group": "Pnma", "share_of_atoms": 0.784, "formation_energy_eV_per_atom": -1.829, "structure_is_from": "the Materials Project"}, {"formula": "Rb4CdCl6", "space_group": "R-3c", "share_of_atoms": 0.216, "formation_energy_eV_per_atom": -2.092, "structure_is_from": "the Materials Project"}], "energy_above_that_mixture_meV_per_atom": 17}, "notes_on_the_results": {"notes": ["Through its 6 Cl, Cd1 shares corners with 6 Cd (Cd–Cl–Cd 180°). Through its 6 Cl, Cd2 shares corners with 5 Cd (Cd–Cl–Cd 173 to 180°). That count leaves out Rb.", "The relaxed crystal is itself among the listed phases, one from Alexandria.", "No moments survive from a start with parallel spins.", "The band gap is indirect, from the zone-boundary point k = (0.5, 0.5, 0.5) to Γ. The least direct gap lies at Γ. Here k is in the reciprocal axes of the conventional cell."], "on_the_method": {"known_error": "On compounds with a large volume per atom in our tests, it missed measured formation enthalpies by 0.06 eV per atom and volumes by 1.7% on average. Its competing phases and elements may have used any of our builds. Put on one zero, their energies agreed within 0.13 meV per atom in nine of ten, but about one magnetic run in fifty ended in another state."}}, "run_times": {"relaxation_and_ground_state": ["The learned potential PET-MAD, first guess at the structure, which DFT may not use (17 atoms): 9 s on 4 vCPUs (Intel Xeon).", "r²SCAN+rVV10 single point, 2 runs (17 atoms): 12 s (25 k-points, spin-polarised) and 15 s (81 k-points) on 4 vCPUs (AMD EPYC).", "r²SCAN+rVV10 relaxation (17 atoms, 25 k-points, 5 steps): 6 s on 16 vCPUs (AMD EPYC).", "r²SCAN+rVV10 single point with band energies (17 atoms, 25 k-points, bands at 30 k-points): 8 s on 16 vCPUs (Intel Xeon).", "r²SCAN+rVV10 single point with band energies (17 atoms, 25 k-points, bands at 12 k-points): 15 s on 4 vCPUs (AMD EPYC).", "Together these used 7.1 vCPU-minutes."]}}